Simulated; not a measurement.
{"formula": "Y4Mg3Ag", "space_group": "P4/mmm", "property": "electric field gradients and quadrupole couplings", "method": {"name": "r²SCAN", "program": "dft", "known_error": "In our tests on 74 crystals, none a known magnet or with a U, 83 quadrupole couplings lay typically 10% from the measured ones, but small ones can be far off, and in four salts with nearly degenerate d orbitals Fe's Mössbauer splittings were mostly 1.6 to 3 times too large."}, "notes": ["The gradients are for atoms at rest. Vzz is the tensor's principal value of largest size. A coupling is the size of eQVzz/h, for the isotope's tabulated quadrupole moment Q (Stone, IAEA, INDC(NDS)-0833, 2021). A site's number counts its element's sites in the structure's order.", "The gradients are those of the magnetic state, whose order, uneven filling of the orbitals or slight distortion can give a site a gradient or an asymmetry that the structure's symmetry forbids. Where it makes a site's atoms differ, the largest is given. An NQR line leaves out the hyperfine field of that order, which would split it."], "caution": "Some of these results are doubtful; see the notes after them.", "structure": {"cell": {"a": 3.73, "c": 15.334}, "sites": [["Y", "2g", 0, 0, 0.1292], ["Y", "2g", 0, 0, 0.386], ["Mg", "1c", 0.5, 0.5, 0], ["Mg", "2h", 0.5, 0.5, 0.255], ["Ag", "1d", 0.5, 0.5, 0.5]], "relaxed_in": "r²SCAN", "starting_structure": "a calculated one from the Alexandria database"}, "values": {"sites": {"Y1": {"Vzz_1e21_V_per_m2": -0.35, "asymmetry": 0.0}, "Y2": {"Vzz_1e21_V_per_m2": 0.67, "asymmetry": 0.0}, "Mg1": {"Vzz_1e21_V_per_m2": -0.03}, "Mg2": {"Vzz_1e21_V_per_m2": 0.19, "asymmetry": 0.0, "Vzz_axis": "along c", "isotope": "25Mg", "quadrupole_coupling_size_MHz": 0.926, "highest_NQR_line_MHz": 0.278}, "Ag": {"Vzz_1e21_V_per_m2": -3.35, "asymmetry": 0.0}}}, "ground_state": {"method": "r²SCAN", "program": "dft", "energy_above_hull_meV_per_atom": 6, "magnetic_order": "ferromagnetic", "kind_of_order_is_decided_in_this_method": false}, "notes_on_the_results": {"notes": ["At Mg1, a coarser mesh of k-points changes the gradient by 48%.", "At Y1, Y2 and Ag, a coarser mesh of k-points may change the gradient by up to a quarter, or by 0.04 × 10²¹ V/m² where it is small.", "At Mg1 the asymmetry comes out as 0.00, with Vzz along c, and 25Mg's coupling and highest NQR line as 0.161 and 0.048 MHz. Only Vzz is given as a value, and it shows only that the gradient is near zero, since in a metal so small a one may be mostly the k-mesh's noise.", "The remaining notes are on the crystal's structure and ground state.", "The magnetic order is undecided, since a rougher run with opposed spins, which are slight within the atomic spheres, ended near or below parallel spins and wasn't followed up. DFT often gives a metal weak moments that the real one lacks, so this one's may not be real."]}, "run_times": {"this_property": ["r²SCAN single point with electric field gradients, 2 runs (8 atoms, spin-polarised): 25 s (864 k-points) and 58 s (1,936 k-points) on 16 vCPUs (AMD EPYC)."]}}